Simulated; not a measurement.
{"formula": "Cs3Te2OF10", "space_group": "I4/mmm", "property": "magnetic ground state among collinear orders", "method": {"name": "r²SCAN", "program": "dft", "known_error": "On insulators without a U in our tests, it told rightly whether a magnet has a net moment or is an antiferromagnet in 124 of 135, missed measured ordered moments by 0.4 μB on average, and gave an order to 9 of 22 that really have none. Its competing phases and elements may have used any of our builds. Put on one zero, their energies agreed within 0.13 meV per atom in nine of ten, but about one magnetic run in fifty ended in another state."}, "notes": ["The moments are spins alone, and a site's is that within a sphere whose radius is about 0.4 of its atom's shortest bond.", "A label such as F1 counts that element's sites, in the structure's order.", "The values with spin–orbit coupling rest on a further run, with no atom moved and the spins started along c. All the others leave it out."], "caution": "Some of these results are doubtful; see the notes after them.", "values": {"magnetic_order": "antiferromagnetic", "kind_of_order_is_decided_in_this_method": true, "net_moment_μB_per_formula_unit": 0.0, "site_moments_μB": {"Te": [0.07, -0.07], "O": [0.19, -0.19], "F1": [0.07, -0.07], "F2": [0.05, -0.05]}, "with_spin_orbit": {"sizes_of_spin_moments_μB": {"O": 0.19}}, "without_it_on_the_same_k_points": {"sizes_of_spin_moments_μB": {"O": 0.19}}, "list_of_orders": [{"order": "the ground state's order (spins opposed in all of the O–O pairs at 6.28 Å and half at 10.10 Å)", "energy_meV_per_magnetic_atom": -5.4}, {"order": "spins opposed in half of the O–O pairs at 6.28 Å and half at 10.10 Å", "energy_meV_per_magnetic_atom": -3.4}, {"order": "spins opposed in none of the O–O pairs at 6.28 Å and all at 10.10 Å", "energy_meV_per_magnetic_atom": -2.4}, {"order": "parallel spins", "energy_meV_per_magnetic_atom": 0}]}, "structure": {"cell": {"a": 6.275, "c": 18.148}, "sites": [["Cs", "2a", 0, 0, 0], ["Cs", "4d", 0, 0.5, 0.25], ["Te", "4e", 0, 0, 0.3894], ["O", "2b", 0, 0, 0.5], ["F", "4e", 0, 0, 0.2768], ["F", "16m", 0.228, 0.228, 0.3768]], "relaxed_in": "r²SCAN", "starting_structure": "a calculated one, made by putting other elements into a structure from the Materials Project or the Crystallography Open Database and relaxing it with the learned potential PET-OMat"}, "ground_state": {"method": "r²SCAN", "program": "dft", "energy_above_hull_meV_per_atom": 87}, "notes_on_the_results": {"notes": ["By their coarse meshes of k-points, the list's energies can be several meV off.", "Spins are opposed in all of the O–O pairs at 6.28 Å and in none at 8.87 Å. The spins form alternating (110) layers, 4.4 Å apart. With its spins parallel, the net moment is 1.00 μB per formula unit, which counts the spin outside the spheres too.", "This is the lowest state found from five collinear starts. The list's distances and energies, per O, are from rougher runs with fewer k-points, on the structure relaxed from parallel spins. With the full k-points, and relaxed only where that promised a gain, this state lies 5.5 meV per O below parallel spins. Relaxing this order promised next to no gain, so its structure is the one to which the parallel start relaxed. The list leaves out the state without moments, which lies at +89.", "In r²SCAN, a gap as narrow as this crystal's is often half the real one, or less.", "By the formula's charges, its Te has a partly filled s shell, so in the real crystal those ions may split into two valences, and have no moments. In our tests the lowest forms of BaBiO₃, SrBiO₃ and BiO₂ had two Bi sites and no moments."]}}